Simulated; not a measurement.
{"property": "binding of a point defect to a dislocation", "host": "GaP", "host_structure": "zinc-blende", "dislocation": "perfect 60° dislocation", "burgers_vector": "1/2⟨110⟩, 3.86 Å long", "line": "⟨110⟩", "glide_plane": "{111}", "core": "P core", "form": "glide set, with a 5/7 ring and a single period (rings as seen along the line)", "defect": "Be in place of Ga", "series": ["Substitutes for Ga, and its vacancy, at the perfect 60° dislocation (P core) in GaP, by defect", "Be in place of Ga at the dislocations of GaP, by dislocation"], "definition": "The defect's energy in the perfect crystal less that at its best place found at the core, each over the same cell without it, so that a positive value means attraction. The defect is defined by the atoms added and removed, and may take any shape. The main value has the Fermi level at the middle of each method's own gap, and on each side the charge that HSE06 makes stable there, among those found. The cores' own bands keep their filling.", "cell": "A periodic cell of 576 atoms, 15.4 Å long along the line, has two straight dislocations of opposite sign. Each lies 19 Å from the nearest other, and the cell was strained to cancel its mean stress, except along the line. They were begun undissociated, and the cell is too small for widely split partials. The two cores are chemically unlike, and can carry opposite charges, which shifts each one's electrostatic potential. One dislocation takes the defect.", "method": "Plane-wave PAW DFT in our DFT code, at 0 K, with no vibrations or spin–orbit coupling. Every run has a cutoff of 330 eV (the middle of its fade, and below the program's default for many elements) and Gaussian smearing of 0.01 eV. r²SCAN relaxed the structures, at its own lattice. The values in HSE06 and a dielectric-dependent r²SCAN hybrid (10.7% exact exchange, which is 1/ε∞ in r²SCAN) are single points on those. Each supercell's energy follows our DFT code's search for lower electronic states, magnetic ones included. The reference is a perfect supercell of 576 atoms with the same length along the line. Forces are under 0.02 eV/Å, at the k-point (¼, ¼, ¼). Charged cells have Kumagai and Oba's correction, with r²SCAN's static permittivity (a mean of 11.4), and the two cells are aligned by the potential at the atoms farthest from the cores. A charge counts only where our own test finds its carriers bound to the defect, and not spread through the cell or along a core. A carrier that only a hybrid's own relaxation would trap is missed.", "search": "At the core the learned potential PET-MAD made 57 relaxations, from unlike sites and from random leaps. At each charge of the main search another learned potential relaxed 36 starts. DFT relaxed 26 structures: the lowest of those and some sites picked for their strain or bonding, and at other charges its own lowest and some with a bond opened. The perfect crystal was searched likewise, with 3 in DFT.", "known_errors": "This kind of calculation missed its small check against measurements. In Si, r²SCAN binds neutral O 44% and neutral B 90% more strongly than measured, and neutral Au 53% more weakly, though measurements average over sites. A weaker check of sites, mostly against images of nitride alloys, passed with 9 of 10: in eight cases in GaN, AlN and diamond (four from one experiment) r²SCAN puts the solute on the observed side of the core, as its size alone would, and in GaN it picks the dislocation that gathers more Al, but not the one that gathers more Mg. Binding energies in other hosts, and the charge levels, are unchecked. In 15 repeats, a cell with 1.8 times the atoms changed r²SCAN's binding by 0.025 eV (3%) on average, and by up to 0.08 eV (20%) for a charged dopant in GaAs. In 5, a longer line changed it by 0.016 eV (1%) on average. In 29 random cases, two searches from different seeds, one twice as wide and neither with exchanges of atoms, gave main values within 0.05 eV in 25. For a vacancy and an interstitial in SiC they differed by 0.6 and 0.7 eV (19 and 66%). In 6 cases the energy at some charge differed by over 0.1 eV, so the other charges and the levels are less sure. On 67 bindings in 14 semiconductors, r²SCAN in VASP differed by 0.024 eV (2%) on average, and at most by 0.18 eV (43%), for Cu in InP. That leaves out five in which VASP ended in another spin state, and those in which it gave no value. In 58 tests of r²SCAN, PBEsol and RPBE on small cells, these settings gave forces within 0.5% of those at 600 eV with the default cores.", "doubts": ["A charged defect's binding here includes the electrostatic potential of a charged line, which depends on the distance to the other core, and in a real crystal on its screening."], "charge": {"at_the_core": -1, "in_the_perfect_crystal": -1}, "binding_energy_eV": {"r²SCAN": 0.06, "HSE06": 0.05, "dielectric-dependent r²SCAN hybrid": 0.06}, "agreement": "All find attraction. They span 0.01 eV, or 18% of their mean size.", "by_charge": {"+3": {"r²SCAN at the core": "4 P at 2.20–2.39 Å, 0.0 μB, but not stable while the clean core is neutral, so the core itself may hold these carriers", "r²SCAN in the perfect crystal": "not calculated"}, "+2": {"r²SCAN at the core": "4 P at 2.18–2.39 Å, 1.0 μB, but not stable while the clean core is neutral, so the core itself may hold these carriers", "r²SCAN in the perfect crystal": "not calculated"}, "+1": {"r²SCAN at the core": "4 P at 2.10–2.23 Å, 0.0 μB", "r²SCAN in the perfect crystal": "leaves holes in a band"}, "0": {"r²SCAN at the core": "4 P at 2.10–2.23 Å, 1.0 μB", "r²SCAN in the perfect crystal": "leaves holes in a band"}, "−1": {"r²SCAN at the core": "4 P at 2.13–2.26 Å, 0.0 μB", "r²SCAN in the perfect crystal": "4 P at 2.21 Å, 0.0 μB", "binding_eV": {"r²SCAN": 0.06, "HSE06": 0.05}}}, "charge_levels": {"about": "Transitions between the charges that count, in eV above the perfect crystal's valence edge, so with no shallow, hydrogen-like ones. HSE06 has only the charges that r²SCAN makes stable, or nearly so, in or near its gap, at the core or in the crystal. The core's are given only within the window in which the clean core stays neutral, as judged by the clean array's bands and by opening or forming a bond to trap two carriers, with like trials of one. Here it's narrowed by a deeper trap, which separate runs found by relaxing a guest's charged form without the guest.", "r²SCAN": {"crystal's_gap": 1.85, "in_the_perfect_crystal": "none found", "window": [0.46, 1.11], "at_the_core": {"+1/−1": 0.77}, "binding_eV_with_the_Fermi_level_at_the_window's_ends": [0.67, 0.06]}, "HSE06": {"crystal's_gap": 2.23, "in_the_perfect_crystal": "none found", "window": [0.76, 1.51], "at_the_core": {"+1/−1": 1.08}, "binding_eV_with_the_Fermi_level_at_the_window's_ends": [0.7, 0.05]}}, "by_place": {"about": "r²SCAN's binding at each unlike place that it relaxed, with the charge −1 there and in the perfect crystal.", "columns": ["x from the core's middle (Å)", "y", "the clean site's volume (% over the crystal's)", "nearest atoms", "binding (eV)"], "rows": [[-4.9, -2.4, -2.3, "4 P at 2.13–2.26 Å", 0.06], [-1.7, -2.6, -5.2, "4 P at 2.11–2.22 Å", 0.05], [-8.0, 10.3, 0.2, "4 P at 2.20–2.22 Å", -0.03, "between the dislocations"], [-2.0, 0.7, -1.5, "4 P at 2.15–2.34 Å", -0.1], [1.3, -2.6, -6.5, "4 P at 2.12–2.20 Å", -0.13], [1.1, 3.8, 10.9, "4 P at 2.21–2.49 Å", -0.25]]}, "structures_in_r²SCAN": {"about": "Of the main states. Atoms are given in Å from the guest, with z along the line, and at the core y normal to {111}. The crystal's nearest neighbours are 2.36 Å apart. A Löwdin charge depends on its basis, and suits only a comparison of the two places.", "clean_core": {"period_ang": 3.86, "in_7.71_ang_of_line": {"rings_of_3_4_5_or_7_atoms": {"5": 2, "7": 6}, "atoms_without_their_four_usual_neighbours": {"P bonded to 2 Ga and 1 P": 2, "P bonded to 3 Ga and 1 P": 2}}, "shortest_and_longest_bonds_ang": {"Ga–P": [2.29, 2.52], "P–P": [2.21, 2.21]}, "least_and_greatest_bond_angle_deg": [85, 137]}, "at_the_core": {"ang_from_the_core's_middle": 5.4, "side": "the extra half-plane's (compressed)", "clean_site's_Voronoi_volume_percent_over_the_crystal's": -2.3, "clean_site's_neighbours": {"P": 4}, "electron's_potential_energy_at_the_clean_site_over_the_far_atoms'_eV": 0.06, "nearest_atoms": "4 P at 2.13–2.26 Å", "ang_off_its_site": 0.02, "host_atoms_that_moved_over_0.3_bonds": 0, "Lowdin_charge_e": 1.39, "moment_added_to_the_cell_muB": 0.0, "charge_correction_eV": 0.06, "atoms": ["Be 0.00 0.00 0.00", "P 0.87 -0.80 1.77", "P 0.87 -0.81 -1.83", "P -2.09 -0.75 0.03", "P 0.52 2.20 0.19", "Ga 3.10 -0.21 1.82", "Ga -0.47 3.14 -1.70", "Ga 3.09 -0.21 -2.01", "Ga 0.85 -3.13 1.78", "Ga -3.21 0.01 -1.84", "Ga -3.22 0.01 1.92", "Ga 0.01 0.00 3.79", "Ga -0.46 3.15 2.07", "Ga 0.01 0.00 -3.81", "Ga 0.85 -3.13 -2.05", "Ga -2.39 -3.08 -0.05", "P -2.77 2.36 -1.77", "Ga 2.80 3.03 0.19", "P -2.77 2.36 2.08", "P 4.10 -1.07 -0.14"]}, "in_the_perfect_crystal": {"nearest_atoms": "4 P at 2.21 Å", "ang_off_its_site": 0.0, "host_atoms_that_moved_over_0.3_bonds": 0, "Lowdin_charge_e": 1.38, "moment_added_to_the_cell_muB": 0.0, "charge_correction_eV": 0.06, "atoms": ["Be 0.00 0.00 0.00", "P 0.00 2.21 0.00", "P -2.09 -0.74 0.00", "P 1.04 -0.74 -1.81", "P 1.04 -0.74 1.81", "Ga -2.21 -3.08 0.00", "Ga -3.29 -0.01 -1.88", "Ga -1.08 3.11 -1.88", "Ga 1.11 -3.08 -1.91", "Ga -3.29 -0.01 1.88", "Ga -1.08 3.11 1.88", "Ga 1.11 -3.08 1.92", "Ga 2.17 3.11 0.00", "Ga 3.28 -0.01 -1.91", "Ga 3.28 -0.01 1.92", "Ga 0.02 -0.01 -3.80", "Ga 0.02 -0.01 3.80"]}}, "run_times": ["r²SCAN relaxation of the host alone in the dipole's cell, with a search for lower electronic states, in our DFT code (576 atoms): 45 s on one H100.", "a search of a defect's sites and shapes, with the learned potential PET-MAD, 2 runs (576 atoms): 139 to 263 s each on 16 vCPUs (AMD EPYC, AMD EPYC 9755).", "r²SCAN relaxation of the defect in the dipole's cell, with a search for lower electronic states, in our DFT code, 26 runs (576 atoms): 44 to 339 s each on one H100.", "relaxations with a learned potential, and not DFT, 8 runs (576 atoms): 5 to 14 s each on one shared H100.", "r²SCAN relaxation of the host after the guest has left, in the dipole's cell, with a search for lower electronic states, in our DFT code, 10 runs (576 atoms): 44 to 74 s each on one H100.", "HSE06 single point of the defect in the dipole's cell, with a search for lower electronic states, in our DFT code, 3 runs (576 atoms): 89 to 92 s each on one H100.", "HSE06 single point of the host alone in the dipole's cell, with a search for lower electronic states, in our DFT code (576 atoms): 85 s on one H100.", "r²SCAN relaxation of carriers that the clean core traps, in the dipole's cell, with a search for lower electronic states, in our DFT code, 8 runs (576 atoms): 46 to 149 s each on one H100.", "HSE06 single point of carriers that the clean core traps, in the dipole's cell, with a search for lower electronic states, in our DFT code, 2 runs (576 atoms): 87 to 97 s each on one H100.", "dielectric-dependent r²SCAN hybrid single point of the defect in the dipole's cell, with a search for lower electronic states, in our DFT code (576 atoms): 117 s on one H100.", "dielectric-dependent r²SCAN hybrid single point of the host alone in the dipole's cell, with a search for lower electronic states, in our DFT code (576 atoms): 116 s on one H100.", "r²SCAN relaxation of the host alone in the perfect supercell, with a search for lower electronic states, in our DFT code (576 atoms): 35 s on one H200.", "r²SCAN relaxation of the defect in the perfect supercell, with a search for lower electronic states, in our DFT code, 2 runs (576 atoms): 37 to 80 s each on one H200.", "r²SCAN relaxation of the defect in the perfect supercell, with a search for lower electronic states, in our DFT code (576 atoms): 52 s on one H100.", "HSE06 single point of the defect in the perfect supercell, with a search for lower electronic states, in our DFT code (576 atoms): 88 s on one H200.", "HSE06 single point of the host alone in the perfect supercell, with a search for lower electronic states, in our DFT code (576 atoms): 79 s on one H200.", "dielectric-dependent r²SCAN hybrid single point of the defect in the perfect supercell, with a search for lower electronic states, in our DFT code (576 atoms): 120 s on one H200.", "dielectric-dependent r²SCAN hybrid single point of the host alone in the perfect supercell, with a search for lower electronic states, in our DFT code (576 atoms): 112 s on one H200."]}